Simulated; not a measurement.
{"formula": "Y5Al2", "space_group": "Ibam", "property": "relaxed structure and formation energy", "method": {"name": "r²SCAN", "program": "dft", "known_error": "On alloys and other crystals with few anions or none in our tests, it missed measured formation enthalpies by 0.05 eV per atom and volumes by 1.5% on average. Its competing phases and elements may have used any of our builds. Put on one zero, their energies agreed within 0.13 meV per atom in nine of ten, but about one magnetic run in fifty ended in another state."}, "notes": ["A learned potential took the relaxation's first steps, and DFT finished it. No distortion of lower symmetry was looked for, except any that an order of spins or orbitals brings, so the crystal may be unstable against one.", "The hull is built from a list of measured and predicted phases of these elements, in the same method. Most of those were relaxed by a learned potential and then loosely by DFT, which in a few left the potential's cell as it was.", "In our tests the cohesive energies of 22 transition metals missed by 0.4 eV per atom on average, and a compound carries its elements' errors in proportion.", "The states at the Fermi level are averaged over about 0.1 eV.", "A label such as Y1 counts that element's sites, in the structure's order.", "The formation energy is relative to hcp Y (ferromagnetic in r²SCAN, unlike the real metal; the moments lower that metal by about 40 meV per Y atom) and fcc Al.", "Our list of phases has no other structure of this formula, so none was compared."], "caution": "Some of these results are doubtful; see the notes after them.", "values": {"formation_energy_eV_per_atom": -0.219, "energy_above_hull_meV_per_atom": 69, "cohesive_energy_eV_per_atom": 4.19, "band_gap_eV": 0.0, "states_at_fermi_level_per_eV_per_atom": 0.82, "unenhanced_sommerfeld_coefficient_mJ_per_K2_per_mol_of_atoms": 1.94, "density_g_per_cm3": 4.21, "volume_Å3_per_atom": 28.12, "magnetic_order": "antiferromagnetic", "kind_of_order_is_decided_in_this_method": true, "net_moment_μB_per_formula_unit": 0.0, "dimensions_of_bonding": 3, "is_polar": false, "nearest_neighbours_Å": {"Y–Al": 3.11}, "neighbours": {"Y1": "4 Al at 3.30 Å and 8 Y (2 at 3.31, 4 at 3.45 and 2 at 3.48 Å) [distorted cuboctahedron]", "Y2": "4 Al (2 at 3.16 and 2 at 3.25 Å) and 9 Y at 3.31 to 4.01 Å", "Y3": "4 Al (1 at 3.11, 1 at 3.20 and 2 at 3.41 Å) and 7 Y at 3.43 to 3.90 Å", "Al": "10 Y at 3.11 to 3.41 Å"}, "lowest_mixture_of_other_formulas": [{"formula": "Y2Al", "space_group": "Pnma", "share_of_atoms": 0.857, "formation_energy_eV_per_atom": -0.336, "structure_is_from": "the Materials Project"}, {"formula": "Y", "share_of_atoms": 0.143}], "energy_above_that_mixture_meV_per_atom": 69}, "structure": {"cell": {"a": 7.95, "b": 14.982, "c": 6.611}, "sites": [["Y", "4a", 0, 0, 0.25], ["Y", "8g", 0, 0.2326, 0.25], ["Y", "8j", 0.1547, 0.4153, 0], ["Al", "8j", 0.2287, 0.6253, 0]], "relaxed_in": "r²SCAN", "before_relaxation": {"source": "a calculated one from the Alexandria database", "space_group": "Ibam", "cell": {"a": 7.976, "b": 14.69, "c": 6.625}, "sites": [["Y", "4a", 0, 0, 0.25], ["Y", "8g", 0, 0.2335, 0.25], ["Y", "8j", 0.1602, 0.4158, 0], ["Al", "8j", 0.2276, 0.6264, 0]]}}, "notes_on_the_results": {"notes": ["DFT often gives a metal weak moments that the real one lacks, so this one's may not be real."]}, "run_times": {"relaxation_and_ground_state": ["The learned potential PET-MAD, first guess at the structure, which DFT may not use (14 atoms): 12 s on 4 vCPUs (AMD EPYC).", "r²SCAN single point, 2 runs (14 atoms): 15 s (96 k-points, light settings) and 37 s (32 k-points, spin-polarised) on 4 vCPUs (Intel Xeon).", "r²SCAN single point, 19 runs (spin-polarised): from 9 s to 3.1 min (both of those: 14 atoms, 96 k-points, light settings) on 16 vCPUs, summing to 15 min.", "r²SCAN relaxation, 2 runs (spin-polarised): 56 s (14 atoms, 96 k-points, 6 steps) and 2.8 min (28 atoms, 120 k-points, 4 steps) on 16 vCPUs (Intel Xeon).", "r²SCAN single point with band energies (28 atoms, 120 k-points, bands at 86 k-points, spin-polarised): 4.2 min on 16 vCPUs (Intel Xeon).", "Together these used 6.2 vCPU-hours."]}}